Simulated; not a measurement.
{"formula": "C5H11CoNO7S", "space_group": "P2_1", "property": "relaxed structure and formation energy", "method": {"name": "r²SCAN+rVV10", "program": "dft", "known_error": "On molecular and organic crystals with hydrogen in our tests, none with a Hubbard U, it put 14 formation energies 0.1 eV per atom below their measured enthalpies, and made volumes 5% too small, on average. Its competing phases and elements may have used one too. Put on one zero, their energies agreed within 0.13 meV per atom in nine of ten, but about one magnetic run in fifty ended in another state."}, "notes": ["The hull is built from a list of measured and predicted phases of these elements, in the same method. Most of those were relaxed by a learned potential and then loosely by DFT, which in a few left the potential's cell as it was.", "In our tests the cohesive energies of 22 transition metals missed by 0.4 eV per atom on average, and a compound carries its elements' errors in proportion.", "The formation energy leaves out zero-point energy, which matters with so much hydrogen, and in our tests those of compounds rich in N–H bonds lay 0.06 to 0.19 eV per atom below their measured enthalpies.", "An organic compound can lie far above the hull and still keep, since its bonds change only over high barriers.", "The groups are judged by their atoms' distances, and leave out bonds to metals.", "A label such as H1 counts that element's sites, in the structure's order.", "Without a U, the gap in r²SCAN+rVV10 of a compound with moments on an open d shell can be several times too narrow.", "r²SCAN+rVV10 can choose the wrong magnetic order, or give one to a crystal that really has none."], "caution": "Some of these results are doubtful; see the notes after them.", "values": {"formation_energy_eV_per_atom": -0.728, "energy_above_hull_meV_per_atom": 138, "cohesive_energy_eV_per_atom": 4.46, "band_gap_eV": 1.72, "gap_is_direct": true, "least_direct_gap_eV": 1.72, "density_g_per_cm3": 2.06, "volume_Å3_per_atom": 8.92, "magnetic_order": "ferromagnetic", "kind_of_order_is_decided_in_this_method": false, "net_moment_μB_per_formula_unit": 3.0, "covalent_groups_of_non_metals_per_formula_unit": {"C5H5NO4S": 1, "H2O": 3}, "dimensions_of_bonding": 1, "is_polar": true, "nearest_neighbours_Å": {"H–O": 0.97, "N–H": 1.02, "H–C": 1.09, "C–O": 1.25, "C–S": 1.81, "Co–O": 2.02}, "neighbours": {"N": "1 H at 1.02 Å, 2 C at 1.46 and 1.47 Å (C–N–C 113°) and 1 Co at 2.12 Å", "H1": "1 O at 0.98 Å, facing 1 S at 2.26 Å (O–H···S 164°)", "H2, H3, H7 and H9": "1 C at 1.09 to 1.10 Å", "H4": "1 O at 0.97 Å, facing 1 O at 2.03 Å (O–H···O 161°)", "H5": "1 N at 1.02 Å, facing 1 O at 1.91 Å (N–H···O 162°)", "H6": "1 O at 0.99 Å, facing 1 O at 1.79 Å (O–H···O 162°)", "H8, H10 and H11": "1 O at 0.99 Å, facing 1 O at 1.65 to 1.69 Å (O–H···O 171 to 175°)", "Co": "5 O at 2.02 to 2.14 Å and 1 N at 2.12 Å [CoO₅N octahedron, angles 79 to 98°]", "C1": "1 H at 1.09 Å, 1 N at 1.46 Å, 1 C at 1.53 Å (N–C–C 114°) and 1 S at 1.84 Å", "C2 and C5": "2 O at 1.25 to 1.27 Å (124 to 125° apart) and 1 C at 1.53 to 1.54 Å", "C3": "2 H at 1.09 Å (110° apart), 1 C at 1.53 Å and 1 S at 1.81 Å (C–C–S 104°)", "C4": "1 H at 1.10 Å, 1 N at 1.47 Å and 2 C at 1.53 and 1.54 Å", "O1, O2 and O4": "1 C at 1.25 to 1.27 Å and 1 Co at 2.03 to 2.13 Å (C–O–Co 112 to 129°)", "O3 and O5": "2 H at 0.98 to 0.99 Å (103 to 109° apart) and 1 Co at 2.02 to 2.14 Å", "O6": "2 H at 0.97 and 0.99 Å (104° apart)", "O7": "1 C at 1.25 Å", "S": "2 C at 1.81 and 1.84 Å (91° apart)"}, "lowest_mixture_of_other_formulas": [{"formula": "NH4HCO3", "space_group": "Pccn", "share_of_atoms": 0.385, "formation_energy_eV_per_atom": -0.965, "structure_is_from": "the Materials Project"}, {"formula": "H2O", "space_group": "R-3", "share_of_atoms": 0.346, "formation_energy_eV_per_atom": -1.067, "structure_is_from": "the Materials Project"}, {"formula": "C", "share_of_atoms": 0.141}, {"formula": "CoCO3", "space_group": "R-3c", "share_of_atoms": 0.064, "formation_energy_eV_per_atom": -1.426, "structure_is_from": "the Materials Project"}, {"formula": "Co3S4", "space_group": "Fd-3m", "share_of_atoms": 0.045, "formation_energy_eV_per_atom": -0.559, "structure_is_from": "the Materials Project"}, {"formula": "CoS2", "space_group": "Pa-3", "share_of_atoms": 0.019, "formation_energy_eV_per_atom": -0.504, "structure_is_from": "the Materials Project"}], "energy_above_that_mixture_meV_per_atom": 138}, "measured": ["The calculation began from the structure of COD 7107188 (Chem.Commun., 2012, doi:10.1039/c1cc16336a).", "Measured: volume 9.44 Å³/atom (293 K, diffraction)."], "structure": {"cell": {"a": 5.178, "b": 9.645, "c": 9.56, "beta": 103.63}, "sites": [["N", "2a", 0.1662, -0.0008, 0.229], ["H", "2a", 0.0626, 0.7061, 0.1552], ["H", "2a", 0.0244, 0.9828, 0.0056], ["H", "2a", 0.2186, 0.3472, 0.2452], ["H", "2a", 0.2618, 0.1122, 0.7122], ["H", "2a", 0.3245, 0.9509, 0.2028], ["H", "2a", 0.2688, 0.6459, 0.284], ["H", "2a", 0.3852, 0.2442, 0.1383], ["H", "2a", 0.3854, 0.9349, 0.6026], ["H", "2a", 0.4704, 0.1157, 0.3604], ["H", "2a", 0.4576, 0.34, 0.4874], ["H", "2a", 0.5362, 0.5329, 0.1696], ["Co", "2a", 0.019, 0.8684, 0.3714], ["C", "2a", 0.0419, 0.5232, 0.9019], ["C", "2a", 0.1097, 0.1571, 0.4239], ["C", "2a", 0.2273, 0.2458, 0.1963], ["C", "2a", 0.2601, 0.1284, 0.3065], ["C", "2a", 0.3107, 0.4598, 0.8983], ["O", "2a", 0.0473, 0.5685, 0.5487], ["O", "2a", 0.1652, 0.2718, 0.4897], ["O", "2a", 0.0883, 0.6856, 0.258], ["O", "2a", 0.3246, 0.3864, 0.7903], ["O", "2a", 0.3643, 0.8677, 0.5228], ["O", "2a", 0.4285, 0.0615, 0.7279], ["O", "2a", 0.5036, 0.4865, 1.0003], ["S", "2a", 0.0944, 0.7118, 0.9231]], "relaxed_in": "r²SCAN+rVV10", "before_relaxation": {"source": "a measured one from the Crystallography Open Database", "space_group": "P2_1", "cell": {"a": 5.321, "b": 9.631, "c": 9.764, "beta": 101.1}, "sites": [["N", "2a", 0.187, 0, 0.2354], ["H", "2a", 0.0049, 0.6824, 0.2783], ["H", "2a", 0.0464, 0.9724, 0.0307], ["H", "2a", 0.2243, 0.336, 0.2204], ["H", "2a", 0.2734, 0.0697, 0.735], ["H", "2a", 0.2863, 0.9352, 0.1882], ["H", "2a", 0.2987, 0.6629, 0.2998], ["H", "2a", 0.3645, 0.2373, 0.13], ["H", "2a", 0.3648, 0.9673, 0.5958], ["H", "2a", 0.4475, 0.1317, 0.342], ["H", "2a", 0.4761, 0.3618, 0.469], ["H", "2a", 0.4875, 0.5511, 0.1491], ["Co", "2a", 0.0451, 0.8781, 0.3854], ["C", "2a", 0.0138, 0.5139, 0.8897], ["C", "2a", 0.1121, 0.1697, 0.4118], ["C", "2a", 0.2282, 0.2429, 0.183], ["C", "2a", 0.2653, 0.1357, 0.2991], ["C", "2a", 0.2693, 0.4469, 0.8764], ["O", "2a", 0.0344, 0.5803, 0.5537], ["O", "2a", 0.1467, 0.2884, 0.4664], ["O", "2a", 0.1607, 0.6856, 0.3281], ["O", "2a", 0.2769, 0.3774, 0.766], ["O", "2a", 0.3799, 0.8993, 0.5396], ["O", "2a", 0.4331, 0.0791, 0.7709], ["O", "2a", 0.4527, 0.4643, 0.9716], ["S", "2a", 0.0744, 0.6986, 0.9237]]}}, "notes_on_the_results": {"notes": ["DFT reaches this structure both by itself and after a learned potential has taken the relaxation's first steps. No distortion of lower symmetry was looked for, except any that an order of spins or orbitals brings, so the crystal may be unstable against one.", "Another state ties with parallel spins, which are shown by convention.", "The lowest orders that were compared lie within 1 meV per magnetic atom of each other, so in this method the crystal would order only below about 10 K, if at all, unless other pairs of spins couple more strongly.", "The crystal's relaxation moved far from the starting structure.", "Its volume ends 6% smaller than in the measured structure from which it began. The calculation leaves out thermal and zero-point expansion.", "The strongest bonds, judged by their lengths, form chains and separate H₂O groups, and the shortest contact between those is H–O at 1.65 Å. Between atoms other than H it is O–O at 2.63 Å.", "The formation energy is relative to N₂ molecules, H₂ molecules, ferromagnetic fcc Co (lower in r²SCAN+rVV10 than its usual form), graphite, O₂ molecules and orthorhombic S₈.", "The magnetic order is undecided, since the lowest states are too close to rank with confidence.", "The band gap is direct, at the zone-boundary point k = (0, 0, 0.5). Both edges of the gap belong to the minority spin. The valence bands are as high at the zone-boundary point k = (0, 0.5, 0), to within 0.01 eV. Here k is in the reciprocal axes of the conventional cell."]}, "run_times": {"relaxation_and_ground_state": ["The learned potential PET-OMat, first guess at the structure, which DFT may not use (52 atoms): 17 s on 4 vCPUs (Intel Xeon).", "r²SCAN+rVV10 single point, 15 runs: from 11 s (52 atoms, 16 k-points, light settings) to 37 s (104 atoms, 8 k-points, spin-polarised, light settings) on 16 vCPUs (AMD EPYC), summing to 5.8 min.", "r²SCAN+rVV10 relaxation, 5 runs (spin-polarised): from 67 s (52 atoms, 12 k-points, 12 steps) to 1.7 min (52 atoms, 24 k-points, 12 steps) on 16 vCPUs (AMD EPYC), summing to 6.9 min.", "r²SCAN+rVV10 single point with band energies, 2 runs (52 atoms, 96 k-points, spin-polarised): 84 s (bands at 30 k-points) and 2.6 min (bands at 81 k-points) on 16 vCPUs (AMD EPYC).", "Together these used 4.5 vCPU-hours."]}}